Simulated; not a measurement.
{"formula": "ZnInGaO4", "crystal": "ordered InGaZnO4", "space_group": "R3m", "property": "how much a point defect lowers the lattice thermal conductivity", "of": {"defect": "Sc on Zn's site", "site": "3a (0, 0, -0.0004)", "charge": 1, "unpaired_electrons": 0, "guest's_distance_from_that_site_in_r²SCAN_Å": 0.07, "masses_amu": {"Sc": 45.0, "Zn": 65.4}, "1e20_per_cm3_as_percent_of_the_atoms": 0.12}, "series": ["Defects on Zn's site in ordered InGaZnO4, at a charge of +1, as scatterers of heat", "Sc on Zn's site in ordered InGaZnO4, at each charge, as a scatterer of heat", "Sc on Zn's site in different crystals, at a charge of +1, as a scatterer of heat"], "method": {"programs": "VASP 6.6.1 for the forces, phono3py 4.13 for three-phonon scattering and the Boltzmann equation, FourPhonon 1.3 for four-phonon scattering, and our own scripts for the sum over the three lowest branches, isotope scattering (by Tamura's formula), relaxations, force constants and T-matrix", "steps": ["The defect's spin and starting structure were taken from a separate search of ours in VASP, among several structures. By that search's energies in r²SCAN, set against HSE06's band edges, this is its stable charge for Fermi levels from 0 to 3 eV above the valence-band top, in a gap of 3.03 eV.", "It was relaxed in r²SCAN in supercells of 63 and 175 sites, and from r²SCAN's structure in HSE06 and in PBEsol in 63, each at that method's own lattice constants, in a uniform background charge. Its distances and stretching constants are given for the large supercell in r²SCAN, and for the small one in the other two.", "In each of those, force constants were calculated for the guest and its first neighbours, and for any far-moved or spin-bearing atoms and their neighbours, by moves of ±0.02 Å, with symmetry used for equivalent atoms. In r²SCAN's small supercell that was done for the nearest 15 atoms, out to about the second neighbours, and every method takes the outer ones' part from there. HSE06 and PBEsol take the change from the small supercell to the large one from r²SCAN. Further out, to about 9 Å, the change in the force constants comes from the defect's strain and the pure crystal's third-order constants.", "Each phonon's rate of scattering is the T-matrix's, which holds to all orders for one defect in an endless crystal (after Mingo and others, 2010). It's averaged over the defect's orientations, multiplied by the concentration, and added to the phonon's other rates. A rate that is given for a frequency is a weighted mean over the phonons within about 12% of it, each scaled to it as the fourth power (or within about 20% and as the square, for the pure crystal's). So near a sharp resonance it can be far from the rate at that very frequency. Mass and bonds interfere, so their separate parts don't add up to the whole. A resonance here is a frequency at which one scattering channel's phase shift rises through an odd multiple of π/2, where that channel scatters as strongly as it can. It may be sharp or very broad, and is counted only if the shift goes on by at least 0.1π before it falls back. The shifts are found with the crystal's spectrum smoothed over about 0.2% of its highest frequency, so a resonance that needs a sharper feature of that spectrum, such as a flat band's edge, isn't counted. In 200 tests on coarser grids of frequencies and wavevectors, 96% gave the same result within 3%. In the others the lowest resonance moved by up to 60%, or was found on only one grid.", "The pure crystal was relaxed in each method, at 0 K and with no thermal expansion. HSE06's was relaxed in r²SCAN with the hybrid's change in the forces and stress added, as found in a supercell of 63 atoms.", "Its harmonic force constants come from moving each atom by ±0.02 Å, in r²SCAN in a supercell of 224 atoms. HSE06's and PBEsol's are those, plus the method's own difference from r²SCAN in 63 atoms. Each supercell has one k-point, away from Γ, and a cutoff of 420 eV. The dipoles' long-range part has VASP's Born charges in PBEsol, and the electronic permittivity in r²SCAN from our DFT code. It's multiplied by 1.07 in HSE06 and 0.89 in PBEsol, as fitted to their distant force constants.", "Its third- and fourth-order constants were fitted to the forces in small, randomly shaken supercells, in r²SCAN and in PBEsol. HSE06 has no fit of its own. It takes r²SCAN's, with the third order multiplied by 0.97, the ratio of the two methods' cubic forces in one shaken supercell.", "The conductivity is the lattice's alone, with three-phonon, four-phonon and natural isotope scattering, and is a mean over directions unless one is named. Relaxation times were summed over a mesh of 4,761 wavevectors, except in the three lowest branches, which our own script summed over 6,000 distinct ones that crowd towards Γ. There the three- and four-phonon rates are interpolated, with the three-phonon ones near Γ calculated on meshes two and four times as fine. For longer waves than were calculated, both are taken to fall as the square of the frequency. What the full solution of the Boltzmann equation adds to the relaxation times' result was taken from a mesh of 729 wavevectors, and the tunnelling between branches was added."], "known_error": "This method missed our pass mark against measurements at 300 K. For 11 impurities that give few free carriers, r²SCAN's added thermal resistivity is typically off by a factor of 1.6, either way, where the mark was 1.5. The worst three are off by 2.5 to 3, and the conductivity itself typically by 22%. Of 21 pairs of their samples that differ clearly, 15 are in the right order. A twelfth impurity gave no result. No oxide is in that check. It's much worse for dopants that give free carriers. For five in Si, 3C-SiC and GaN, the measured added resistivity is typically four times r²SCAN's, and can be far more, probably because the carriers' own scattering is left out. So these values aren't those of a crystal with that many free carriers. The change in the force constants is cut off beyond the nearest atoms, in every method alike. Against r²SCAN's own forces for a frozen sound wave, on ten dopants, that put the bonds' part of the scattering off by about 10% in the middle of the acoustic band, and by a typical factor of 1.5 (2.7 at worst) at the lowest frequencies tested, either way. Against published calculations of 12 defects, r²SCAN's added resistivity is within 40% for nine. For three shallow dopants it's about two to four times smaller than theirs, which we haven't explained."}, "results": {"r²SCAN": {"mean_conductivity_at_300_K_without_free_carriers_W_per_m_K": {"pure": 24.6, "1e17 per cm³": 24.6, "1e18 per cm³": 24.6, "1e19 per cm³": 24.5, "1e20 per cm³": 23.5, "1e21 per cm³": 18.9}, "defects_per_cm3_that_lower_it_by": {"a tenth": 2.7e+20, "half": "over 1e21"}, "with_1e20_defects_per_cm3": {"fall_at_300_K_percent": 4.5, "added_thermal_resistivity_at_300_K_m_K_per_kW": 1.9, "conductivity_at_300_K_with_part_of_the_scattering_W_per_m_K": {"the change of mass alone": 24.2, "the change of the bonds alone": 23.8}, "other_conductivities_W_per_m_K": {"across c, at 300 K": {"pure": 27.8, "with_defects": 26.4}, "along c, at 300 K": {"pure": 18.2, "with_defects": 17.8}, "at 200 K": {"pure": 43.5, "with_defects": 40.5}, "at 400 K": {"pure": 17.2, "with_defects": 16.7}, "at 600 K": {"pure": 10.6, "with_defects": 10.4}, "with boundaries that limit free paths to 20 nm, at 300 K": {"pure": 5.76, "with_defects": 5.45}, "with boundaries that limit free paths to 100 nm, at 300 K": {"pure": 10.4, "with_defects": 9.72}, "with boundaries that limit free paths to 1000 nm, at 300 K": {"pure": 17.0, "with_defects": 16.0}}, "below_which_half_of_the_heat_is_carried_by_relaxation_times_at_300_K": {"frequency_THz": {"pure": 1.7}, "free_path_nm": {"pure": 180}}, "mean_scattering_rates_of_phonons_at_300_K_per_ns": {"0.5 THz": {"by_the_defects": 0.0034, "by_their_mass_alone": 0.00052, "by_their_bonds_alone": 0.003, "in_the_pure_crystal": 1.8}, "1 THz": {"by_the_defects": 0.046, "by_their_mass_alone": 0.0089, "by_their_bonds_alone": 0.042, "in_the_pure_crystal": 8.0}, "1.5 THz": {"by_the_defects": 0.24, "by_their_mass_alone": 0.053, "by_their_bonds_alone": 0.25, "in_the_pure_crystal": 21}, "2 THz": {"by_the_defects": 0.91, "by_their_mass_alone": 0.2, "by_their_bonds_alone": 0.83, "in_the_pure_crystal": 37}, "3 THz": {"by_the_defects": 20, "by_their_mass_alone": 2.3, "by_their_bonds_alone": 20, "in_the_pure_crystal": 130}, "4 THz": {"by_the_defects": 15, "by_their_mass_alone": 7.9, "by_their_bonds_alone": 10, "in_the_pure_crystal": 170}}}, "lowest_resonance": {"frequency_THz": 3.0}, "the_guest's_neighbours": [{"to": "3 O", "distance_Å": 2.01, "stretching_constant_eV_per_Å2": 9.2}, {"to": "1 O", "distance_Å": 2.02, "stretching_constant_eV_per_Å2": 8.1}, {"to": "1 O", "distance_Å": 2.31, "stretching_constant_eV_per_Å2": 0.7}], "Zn's_neighbours_in_the_pure_crystal": [{"to": "1 O", "distance_Å": 1.97, "stretching_constant_eV_per_Å2": 5.5}, {"to": "3 O", "distance_Å": 2.0, "stretching_constant_eV_per_Å2": 4.9}, {"to": "1 O", "distance_Å": 2.52, "stretching_constant_eV_per_Å2": -0.7}], "principal_stiffnesses_against_moving_that_atom_alone_eV_per_Å2": {"Sc": [19.3, 20.1, 20.1], "Zn in the pure crystal": [10.4, 10.4, 11.0]}}, "HSE06": {"mean_conductivity_at_300_K_without_free_carriers_W_per_m_K": {"pure": 25.5, "1e17 per cm³": 25.5, "1e18 per cm³": 25.5, "1e19 per cm³": 25.4, "1e20 per cm³": 24.4, "1e21 per cm³": 19.6}, "defects_per_cm3_that_lower_it_by": {"a tenth": 2.7e+20, "half": "over 1e21"}, "with_1e20_defects_per_cm3": {"fall_at_300_K_percent": 4.4, "added_thermal_resistivity_at_300_K_m_K_per_kW": 1.8, "conductivity_at_300_K_with_part_of_the_scattering_W_per_m_K": {"the change of mass alone": 25.0, "the change of the bonds alone": 24.7}, "other_conductivities_W_per_m_K": {"across c, at 300 K": {"pure": 28.7, "with_defects": 27.3}, "along c, at 300 K": {"pure": 19.1, "with_defects": 18.6}, "at 200 K": {"pure": 44.8, "with_defects": 41.7}, "at 400 K": {"pure": 17.8, "with_defects": 17.2}, "at 600 K": {"pure": 11.0, "with_defects": 10.8}, "with boundaries that limit free paths to 20 nm, at 300 K": {"pure": 5.88, "with_defects": 5.56}, "with boundaries that limit free paths to 100 nm, at 300 K": {"pure": 10.7, "with_defects": 9.99}, "with boundaries that limit free paths to 1000 nm, at 300 K": {"pure": 17.4, "with_defects": 16.4}}, "below_which_half_of_the_heat_is_carried_by_relaxation_times_at_300_K": {"frequency_THz": {"pure": 1.7}, "free_path_nm": {"pure": 180}}, "mean_scattering_rates_of_phonons_at_300_K_per_ns": {"0.5 THz": {"by_the_defects": 0.003, "by_their_mass_alone": 0.00048, "by_their_bonds_alone": 0.0026, "in_the_pure_crystal": 1.7}, "1 THz": {"by_the_defects": 0.042, "by_their_mass_alone": 0.0082, "by_their_bonds_alone": 0.037, "in_the_pure_crystal": 8.2}, "1.5 THz": {"by_the_defects": 0.23, "by_their_mass_alone": 0.047, "by_their_bonds_alone": 0.22, "in_the_pure_crystal": 20}, "2 THz": {"by_the_defects": 0.92, "by_their_mass_alone": 0.17, "by_their_bonds_alone": 0.81, "in_the_pure_crystal": 35}, "3 THz": {"by_the_defects": 21, "by_their_mass_alone": 1.8, "by_their_bonds_alone": 20, "in_the_pure_crystal": 120}, "4 THz": {"by_the_defects": 14, "by_their_mass_alone": 7.6, "by_their_bonds_alone": 9.5, "in_the_pure_crystal": 170}}}, "lowest_resonance": {"frequency_THz": 3.0}, "the_guest's_neighbours": [{"to": "3 O", "distance_Å": 2.0, "stretching_constant_eV_per_Å2": 9.3}, {"to": "1 O", "distance_Å": 2.02, "stretching_constant_eV_per_Å2": 7.5}, {"to": "1 O", "distance_Å": 2.32, "stretching_constant_eV_per_Å2": 0.2}], "Zn's_neighbours_in_the_pure_crystal": [{"to": "1 O", "distance_Å": 1.98, "stretching_constant_eV_per_Å2": 5.2}, {"to": "3 O", "distance_Å": 2.0, "stretching_constant_eV_per_Å2": 4.9}, {"to": "1 O", "distance_Å": 2.54, "stretching_constant_eV_per_Å2": -0.8}], "principal_stiffnesses_against_moving_that_atom_alone_eV_per_Å2": {"Sc": [18.6, 20.9, 20.9], "Zn in the pure crystal": [10.7, 10.7, 10.9]}}, "PBEsol": {"mean_conductivity_at_300_K_without_free_carriers_W_per_m_K": {"pure": 23.3, "1e17 per cm³": 23.3, "1e18 per cm³": 23.3, "1e19 per cm³": 23.2, "1e20 per cm³": 22.3, "1e21 per cm³": 17.9}, "defects_per_cm3_that_lower_it_by": {"a tenth": 2.7e+20, "half": "over 1e21"}, "with_1e20_defects_per_cm3": {"fall_at_300_K_percent": 4.4, "added_thermal_resistivity_at_300_K_m_K_per_kW": 2.0, "conductivity_at_300_K_with_part_of_the_scattering_W_per_m_K": {"the change of mass alone": 22.9, "the change of the bonds alone": 22.6}, "other_conductivities_W_per_m_K": {"across c, at 300 K": {"pure": 26.2, "with_defects": 24.9}, "along c, at 300 K": {"pure": 17.5, "with_defects": 17.1}, "at 200 K": {"pure": 41.0, "with_defects": 38.2}, "at 400 K": {"pure": 16.3, "with_defects": 15.8}, "at 600 K": {"pure": 10.2, "with_defects": 9.98}, "with boundaries that limit free paths to 20 nm, at 300 K": {"pure": 5.48, "with_defects": 5.18}, "with boundaries that limit free paths to 100 nm, at 300 K": {"pure": 9.81, "with_defects": 9.2}, "with boundaries that limit free paths to 1000 nm, at 300 K": {"pure": 16.0, "with_defects": 15.1}}, "below_which_half_of_the_heat_is_carried_by_relaxation_times_at_300_K": {"frequency_THz": {"pure": 1.6}, "free_path_nm": {"pure": 190}}, "mean_scattering_rates_of_phonons_at_300_K_per_ns": {"0.5 THz": {"by_the_defects": 0.0039, "by_their_mass_alone": 0.00057, "by_their_bonds_alone": 0.0035, "in_the_pure_crystal": 1.9}, "1 THz": {"by_the_defects": 0.056, "by_their_mass_alone": 0.0098, "by_their_bonds_alone": 0.052, "in_the_pure_crystal": 8.4}, "1.5 THz": {"by_the_defects": 0.3, "by_their_mass_alone": 0.057, "by_their_bonds_alone": 0.31, "in_the_pure_crystal": 22}, "2 THz": {"by_the_defects": 1.2, "by_their_mass_alone": 0.23, "by_their_bonds_alone": 1.1, "in_the_pure_crystal": 40}, "3 THz": {"by_the_defects": 15, "by_their_mass_alone": 3.0, "by_their_bonds_alone": 14, "in_the_pure_crystal": 120}, "4 THz": {"by_the_defects": 18, "by_their_mass_alone": 9.4, "by_their_bonds_alone": 13, "in_the_pure_crystal": 190}}}, "lowest_resonance": {"frequency_THz": 2.9}, "the_guest's_neighbours": [{"to": "3 O", "distance_Å": 2.01, "stretching_constant_eV_per_Å2": 8.8}, {"to": "1 O", "distance_Å": 2.01, "stretching_constant_eV_per_Å2": 7.7}, {"to": "1 O", "distance_Å": 2.31, "stretching_constant_eV_per_Å2": 0.5}], "Zn's_neighbours_in_the_pure_crystal": [{"to": "1 O", "distance_Å": 1.97, "stretching_constant_eV_per_Å2": 5.4}, {"to": "3 O", "distance_Å": 2.0, "stretching_constant_eV_per_Å2": 4.7}, {"to": "1 O", "distance_Å": 2.52, "stretching_constant_eV_per_Å2": -0.7}], "principal_stiffnesses_against_moving_that_atom_alone_eV_per_Å2": {"Sc": [18.2, 19.1, 19.2], "Zn in the pure crystal": [10.0, 10.0, 10.5]}}}, "agreement": "At 300 K, 1e20 of these defects per cm³ lower the mean conductivity by 4.5% in r²SCAN, 4.4% in HSE06 and 4.4% in PBEsol. So the methods agree closely on the added resistivity, whose largest value is 1.09 times the smallest. Beside that of the Zn that it replaces, the guest's mean stiffness is 87% higher in r²SCAN, 87% higher in HSE06 and 85% higher in PBEsol. In every method the change of the bonds alone scatters more than that of mass. The lowest resonance is at 3.0 THz in r²SCAN, 3.0 THz in HSE06 and 2.9 THz in PBEsol.", "structure": {"host": {"cell_in_Å": {"r²SCAN": {"a": 3.317, "c": 25.809}, "HSE06": {"a": 3.313, "c": 25.837}, "PBEsol": {"a": 3.317, "c": 25.791}}, "sites_in_r²SCAN": [["Zn", "3a", 0.0, 0.0, -0.0004], ["In", "3a", 0.0, 0.0, 0.2153], ["Ga", "3a", 0.0, 0.0, 0.4313], ["O", "3a", 0.0, 0.0, 0.0973], ["O", "3a", 0.0, 0.0, 0.3548], ["O", "3a", 0.0, 0.0, 0.507], ["O", "3a", 0.0, 0.0, 0.9232]], "starting_structure": "a calculated one from the Materials Project"}, "the_guest's_place_in_r²SCAN_as_fractions_of_the_cell": [0.0, 0.0, 0.002], "nearby_atoms_in_r²SCAN_in_Å_from_the_guest_with_x_along_a_and_y_in_the_plane_of_a_and_b": [["Sc", 0.0, 0.0, 0.0], ["O", -1.69, -0.98, 0.48], ["O", 0.0, 1.96, 0.48], ["O", 1.69, -0.98, 0.48], ["O", 0.0, 0.0, -2.02], ["O", 0.0, 0.0, 2.31], ["Ga", -1.69, -0.97, 2.51], ["Ga", 0.0, 1.95, 2.51], ["Ga", 1.69, -0.97, 2.51], ["Zn", 1.68, -2.93, -0.08], ["Zn", 1.69, 2.92, -0.08], ["Zn", -1.69, 2.92, -0.08], ["Zn", 3.38, 0.01, -0.08], ["Zn", -3.38, 0.01, -0.08], ["Zn", -1.68, -2.93, -0.08]]}, "notes": {"on all the methods": ["These values are for this defect alone, spread at random, with no clusters or precipitates. The higher concentrations may be far more than the crystal can dissolve.", "A charged defect comes with free carriers or with other defects that balance its charge, and their own scattering is left out, as is any heat that carriers conduct. For a shallow dopant, the free carriers can scatter more than the dopant does.", "The charge's pull on the ions is included only within the supercell. In 16 tests in r²SCAN, carrying it on to 11 Å by Coulomb's law typically raised the added resistivity by about 10% (from −4 to +21%), so it's probably a little low here, unless other charges screen that pull. The rates at the lowest frequencies typically rose by half, and at most nearly threefold, while some others fell. In 56 more tests it moved the lowest resonance by over 10% in about a tenth, and at most by a factor of two.", "Spin–orbit coupling is left out.", "In r²SCAN, the added resistivity at 1e20 per cm³ changes by 0.15% without the finest mesh of wavevectors, by relaxation times, and by 1.2% if the second neighbours' own force constants come from the strain alone.", "The real material's atoms are disordered, which scatters phonons strongly. This ordered model conducts much better, so a defect lowers its conductivity by a larger share.", "The pure crystal's own force constants and scattering rates were calculated once beforehand, in 1,491 core-hours, which the runs below leave out.", "VASP prints its BRMIX warning once in a charged cell's first, rough run, since that starts from neutral atoms' density. That one is harmless."]}, "run_times": ["r²SCAN relaxation in VASP (63 atoms): 938 s on 16 vCPUs (AMD EPYC).", "r²SCAN force constants in VASP, 2 runs (63 atoms): 596 to 2,613 s each on 16 vCPUs (AMD EPYC).", "the change in the force constants, and the supercell's stability, 4 runs: 2 s each on 4 vCPUs (AMD EPYC, Intel Xeon).", "r²SCAN relaxation in VASP (175 atoms): 1,635 s on 32 vCPUs (AMD EPYC).", "r²SCAN force constants in VASP, 4 runs (175 atoms): 2,091 to 4,647 s each on 32 vCPUs (AMD EPYC, Intel Xeon).", "the T-matrix, and the Boltzmann equation in phono3py, 3 runs: 165 to 172 s each on 16 vCPUs (AMD EPYC).", "the scattering's phase shifts, for any resonances, 3 runs: 59 to 66 s each on 16 vCPUs (AMD EPYC).", "HSE06 relaxation in VASP (63 atoms): 1,212 s on 16 vCPUs (AMD EPYC).", "HSE06 force constants in VASP, 4 runs (63 atoms): 2,116 to 2,488 s each on 16 vCPUs (AMD EPYC, Intel Xeon).", "PBEsol relaxation in VASP (63 atoms): 199 s on 16 vCPUs (AMD EPYC).", "PBEsol force constants in VASP (63 atoms): 1,129 s on 16 vCPUs (AMD EPYC)."]}